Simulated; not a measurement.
{"formula": "Zn2SnGeN4", "space_group": "Pmn2_1", "property": "relaxed structure and formation energy", "method": {"name": "r²SCAN", "program": "dft", "known_error": "On compounds other than oxides and halides in our tests, it missed measured formation enthalpies by 0.06 eV per atom and volumes by 1.6% on average. Its competing phases and elements may have used any of our builds. Put on one zero, their energies agreed within 0.13 meV per atom in nine of ten, but about one magnetic run in fifty ended in another state."}, "notes": ["A learned potential took the relaxation's first steps, and DFT finished it. No distortion of lower symmetry was looked for, except any that an order of spins or orbitals brings, so the crystal may be unstable against one.", "The values with spin–orbit coupling rest on a further run, with no atom moved. All the others leave it out.", "The hull is built from a list of measured and predicted phases of these elements, in the same method. Most of those were relaxed by a learned potential and then loosely by DFT, which in a few left the potential's cell as it was.", "A label such as N1 counts that element's sites, in the structure's order.", "The formation energy is relative to hcp Zn, grey Sn, diamond Ge and N₂ molecules.", "Our list of phases has no other structure of this formula, so none was compared."], "structure": {"cell": {"a": 6.487, "b": 5.702, "c": 5.335}, "sites": [["Zn", "4b", 0.2492, 0.166, 0], ["Sn", "2a", 0, 0.3411, 0.5004], ["Ge", "2a", 0, 0.672, 0.0017], ["N", "2a", 0, 0.3608, 0.8885], ["N", "2a", 0, 0.6741, 0.3506], ["N", "4b", 0.2339, 0.8284, 0.8833]], "relaxed_in": "r²SCAN", "before_relaxation": {"source": "a calculated one from the Alexandria database", "space_group": "Pmn2_1", "cell": {"a": 6.558, "b": 5.769, "c": 5.4}, "sites": [["Zn", "4b", 0.2492, 0.1667, 0], ["Sn", "2a", 0, 0.3414, 0.5002], ["Ge", "2a", 0, 0.6715, 0.0014], ["N", "2a", 0, 0.361, 0.8878], ["N", "2a", 0, 0.6738, 0.3499], ["N", "4b", 0.2339, 0.8287, 0.8832]]}}, "values": {"formation_energy_eV_per_atom": -0.201, "energy_above_hull_meV_per_atom": 11, "cohesive_energy_eV_per_atom": 3.86, "band_gap_eV": 1.03, "gap_is_direct": true, "least_direct_gap_eV": 1.03, "density_g_per_cm3": 6.36, "volume_Å3_per_atom": 12.33, "magnetic_order": "none", "formation_energy_with_spin_orbit_eV_per_atom": -0.199, "band_gap_with_spin_orbit_eV": 1.03, "least_direct_gap_with_spin_orbit_eV": 1.03, "dimensions_of_bonding": 3, "is_polar": true, "nearest_neighbours_Å": {"Ge–N": 1.86, "Zn–N": 2.03, "Sn–N": 2.06}, "neighbours": {"Zn": "4 N (2 at 2.03 and 2 at 2.05 Å) [ZnN₄ tetrahedron, angles 106 to 113°]", "Sn": "4 N (1 at 2.06 and 3 at 2.07 Å) [SnN₄ tetrahedron]", "Ge": "4 N (1 at 1.86 and 3 at 1.87 Å) [GeN₄ tetrahedron]", "N1": "1 Ge at 1.87 Å, 2 Zn at 2.05 Å and 1 Sn at 2.07 Å", "N2": "1 Ge at 1.86 Å, 2 Zn at 2.03 Å and 1 Sn at 2.06 Å", "N3": "1 Ge at 1.87 Å, 2 Zn at 2.03 and 2.05 Å and 1 Sn at 2.07 Å"}, "shortest_distances_of_other_pairs_Å": {"Zn–Zn": 3.23, "Sn–Ge": 3.24, "Zn–Ge": 3.25, "Zn–Sn": 3.25}, "lowest_mixture_of_other_formulas": [{"formula": "ZnGeN2", "space_group": "Pna2_1", "share_of_atoms": 0.5, "formation_energy_eV_per_atom": -0.336, "structure_is_from": "the Materials Project"}, {"formula": "ZnSnN2", "space_group": "Pna2_1", "share_of_atoms": 0.5, "formation_energy_eV_per_atom": -0.089, "structure_is_from": "the Materials Project"}], "energy_above_that_mixture_meV_per_atom": 11}, "notes_on_the_results": {"notes": ["Through its 4 N, Zn shares corners with 4 Zn (Zn–N–Zn 104 to 107°), 4 Sn and 4 Ge. Through its 4 N, Sn shares corners with 8 Zn and 4 Ge. Through its 4 N, Ge shares corners with 8 Zn and 4 Sn.", "No moments survive from a start with parallel spins.", "The band gap is direct, at Γ.", "At its size, the gap in r²SCAN is typically 20 to 40% too narrow, by our tests, and can be under half the real one."]}, "run_times": {"relaxation_and_ground_state": ["The learned potential PET-MAD, first guess at the structure, which DFT may not use (16 atoms): 13 s on 4 vCPUs (AMD EPYC).", "r²SCAN single point, 3 runs (16 atoms): from 8 s (36 k-points) to 25 s (200 k-points) on 4 vCPUs, summing to 56 s.", "r²SCAN relaxation (16 atoms, 48 k-points, 4 steps): 21 s on 4 vCPUs (Intel Xeon 6975P-C).", "r²SCAN single point with band energies, 2 runs (16 atoms, 48 k-points): 13 s (bands at 9 k-points) and 29 s (bands at 63 k-points) on 4 vCPUs (AMD EPYC).", "r²SCAN+SOC single point with band energies (16 atoms, 36 k-points, bands at 12 k-points): 17 s on 16 vCPUs (AMD EPYC).", "Together these used 13 vCPU-minutes."]}}